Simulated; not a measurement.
{"formula": "AgCuPO4", "space_group": "Pbca", "property": "band gap and magnetic moments under pressure", "method": {"name": "r²SCAN, from cells of slightly less and more volume with the shape and atoms relaxed, at 0 K", "program": "dft", "known_error": "In our tests of r²SCAN on nine mostly stiff crystals without moments, the gap's dE/d ln V was on average 1.0 eV from the measured one and its dE/dP 7 meV per GPa, though a soft crystal's error per GPa can be many times that, and those tests say nothing of a magnet's slopes."}, "notes": ["The remaining notes are on the crystal's structure and ground state.", "r²SCAN binds monovalent Cu in oxides too weakly against divalent Cu and the metal, by about 0.1 eV for each Cu atom in our test against measurement. So it makes Cu₂O unstable against CuO and Cu, though the real one is stable.", "r²SCAN can choose the wrong magnetic order, or give one to a crystal that really has none."], "caution": "Some of these results are doubtful; see the notes after them.", "values": {"gap_slope_with_pressure_meV_per_GPa": null, "gap_slope_with_log_volume_eV": null, "least_direct_gap_slope_with_log_volume_eV": null, "log_moment_slope_with_log_volume": -0.02, "hydrostatic_bulk_modulus_GPa": 74.3}, "structure": {"cell": {"a": 5.631, "b": 7.568, "c": 15.859}, "sites": [["Ag", "8c", 0.1356, 0.1744, 0.2166], ["Cu", "8c", 0.1139, 0.6815, 0.5234], ["P", "8c", 0.0964, 0.5196, 0.8893], ["O", "8c", 0.0431, 0.6563, 0.1126], ["O", "8c", 0.0518, 0.1639, 0.5639], ["O", "8c", 0.139, 0.5797, 0.7988], ["O", "8c", 0.1658, 0.5035, 0.4377]], "relaxed_in": "r²SCAN", "starting_structure": "a measured one from the Crystallography Open Database"}, "ground_state": {"method": "r²SCAN", "program": "dft", "energy_above_hull_meV_per_atom": 6, "band_gap_eV": 1.23, "magnetic_order": "antiferromagnetic"}, "notes_on_the_results": {"notes": ["With 2% less and more volume (steps of 0.02 in ln V), and the shape and atoms relaxed, in the same magnetic order, the pressure changes by +1.56 and −1.42 GPa, which is a bulk modulus of 74.3 GPa. Each 1% of volume changes a by 0.52%, b by 0.15% and c by 0.33%.", "The r²SCAN gap changes by −81 meV when squeezed and by +42 meV when stretched. Those make no single slope. The squeezed side alone gives a dE/d ln V of 4.03 eV and the stretched side 2.08, and neither counts as a result.", "The least direct gap changes by −87 meV when squeezed and by +55 meV when stretched. Those make no single slope. The squeezed side alone gives a dE/d ln V of 4.34 eV and the stretched side 2.77, and neither counts as a result.", "The integral of the spin density's size, which is 0.14 μB per atom, changes by +0.03% when squeezed and by −0.04% when stretched, so d ln m/d ln V is −0.02.", "The remaining notes are on the crystal's structure and ground state.", "Without a U, the gap in r²SCAN of a compound with moments on an open d shell can be several times too narrow."]}, "run_times": {"this_property": ["r²SCAN relaxation in a fixed cell, 8 runs (56 atoms, 60 k-points, spin-polarised): from 2.4 min (4 steps) to 7.9 min (5 steps) on 16 vCPUs, summing to 31 min.", "r²SCAN single point with band energies, 3 runs (56 atoms, 60 k-points, spin-polarised): from 88 s (bands at 30 k-points) to 2.2 min (bands at 29 k-points) on 16 vCPUs, summing to 5.8 min.", "Together these used 9.9 vCPU-hours."]}}